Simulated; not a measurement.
{"formula": "GdRu2", "space_group": "P6_3/mmc", "property": "plasma frequency and Fermi velocity", "method": {"name": "r²SCAN", "program": "The DFT code and BoltzTraP2 26.3.1", "known_error": "In our tests on 28 metals, its plasma frequencies missed the measured ones by 13% in the median and were mostly too high, most of all in the magnets Fe and FeSn, at 1.7 and 2.6 times the measured."}, "notes": ["BoltzTraP2 interpolated the bands from 105 irreducible k-points. The sums over the Fermi surface are at 300 K, without spin–orbit coupling. The plasma frequency is Drude's, unscreened. All electrons are taken to have one mean free path λ, which isn't calculated. Correlations that make electrons heavier are left out.", "These are the figures of the magnetic order that is given, and can change much with that order.", "The remaining notes are on the crystal's structure and ground state.", "r²SCAN can give a metal moments that are too large, or that the real one lacks, and can choose the wrong order."], "caution": "The crystal's structure or ground state is in some doubt; see the notes after the results.", "structure": {"cell": {"a": 5.271, "c": 8.928}, "sites": [["Gd", "4f", "1/3", "2/3", 0.0665], ["Ru", "2a", 0, 0, 0], ["Ru", "6h", 0.83, 0.66, 0.25]], "relaxed_in": "r²SCAN", "starting_structure": "a calculated one from the Open Quantum Materials Database"}, "values": {"plasma_frequency_eV": 3.8, "rms_fermi_velocity_1e5_m_per_s": 3.23, "resistivity_times_mean_free_path_1e-16_ohm_m2": 11.7, "lowest_plasma_frequency_eV": 3.71, "highest_plasma_frequency_eV": 3.85, "resistivity_times_mean_free_path_along_best_axis_1e-16_ohm_m2": 11.6, "resistivity_times_mean_free_path_along_worst_axis_1e-16_ohm_m2": 12.1, "spin_polarisation_of_current_percent": -14}, "ground_state": {"method": "r²SCAN", "program": "dft", "energy_above_hull_meV_per_atom": 0, "magnetic_order": "ferrimagnetic"}, "notes_on_the_results": {"notes": ["The plasma frequency is 3.85 eV in the ab plane and 3.71 along c, with a root mean square of 3.80.", "The resistivity times λ is 11.6 × 10⁻¹⁶ Ω m² in the ab plane and 12.1 along c, with a harmonic mean of 11.7.", "The mean plasma frequency is 2.49 eV for the majority spin and 2.87 eV for the minority spin, which add in squares. In these sums the two spins have 0.51 and 0.44 states per eV and atom, with root-mean-square velocities of 2.89 and 3.59 × 10⁵ m/s. With one relaxation time, the current's spin polarisation is 14%, in favour of the minority spin.", "The remaining notes are on the crystal's structure and ground state.", "Learned potentials relaxed some other structures of this formula and put them higher, and DFT didn't calculate them, so one may still be lower."]}, "run_times": {"this_property": ["r²SCAN single point with band energies, 4 runs (12 atoms, 600 k-points, spin-polarised): from 28 s (bands at 48 k-points) to 47 s (bands at 105 k-points) on 16 vCPUs (AMD EPYC), summing to 2.5 min.", "BoltzTraP2, band interpolation and Boltzmann transport, 2 runs (12 atoms, 24 bands): 6 s (48 irreducible k-points) and 7 s (105 irreducible k-points) on 4 vCPUs (AMD EPYC).", "Together these used 41 vCPU-minutes."]}}